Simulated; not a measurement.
{"formula": "CuAgSn4", "space_group": "C2/c", "property": "Mössbauer parameters", "of": {"nucleus": "119Sn"}, "method": {"name": "r²SCAN", "program": "dft", "known_error": "In our tests its isomer shifts missed 27 measured ones by 0.12 mm/s on average, and its splittings were typically a quarter off, and too large for tin(II)."}, "notes": ["The parameters are for atoms at rest. Velocities are for the γ ray of 23.87 keV. The splitting has the sign of eQVzz, for the excited level's tabulated quadrupole moment Q of −132 mb (Stone, IAEA, INDC(NDS)-0833, 2021). A site's number counts its element's sites in the structure's order.", "The isomer shift is against CaSnO₃ or SnO₂, from the density at the nucleus by a straight line that is fitted to the measured shifts of 27 sites. How well it ranks similar crystals hasn't been tested.", "Spin–orbit coupling is left out, which can move the gradients at and beside Sn. In our tests it moved some heavy elements' by next to nothing, and Bi's in Bi₂Se₃ by over half.", "The remaining notes are on the crystal's structure and ground state.", "r²SCAN puts grey tin, the reference for Sn, about 0.1 eV per atom too far below white tin, the metal (against the real difference in Mehl et al., arXiv:2010.07168). So a metal's formation energy can be about 0.1 eV too high for each Sn atom, as our fit to measured intermetallics also finds, with a wide scatter. That changes its energy above the hull only where elemental Sn is a competing phase."], "caution": "The crystal's structure or ground state is in some doubt; see the notes after the results.", "values": {"sites": {"Sn1": {"isomer_shift_mm_per_s": 2.59, "quadrupole_splitting_mm_per_s": 0.34, "Vzz_1e21_V_per_m2": -3.86, "asymmetry": 0.66, "Vzz_axis": "towards a neighbouring Ag"}, "Sn2": {"isomer_shift_mm_per_s": 2.67, "quadrupole_splitting_mm_per_s": 0.64, "Vzz_1e21_V_per_m2": -7.41, "asymmetry": 0.47, "Vzz_axis": "at 51° to its shortest bond (to Cu)"}}, "mean_isomer_shift_mm_per_s": 2.63}, "structure": {"cell": {"a": 8.655, "b": 15.46, "c": 5.221, "beta": 125.11}, "sites": [["Cu", "4e", 0, 0.0084, 0.25], ["Ag", "4e", 0, 0.3006, 0.25], ["Sn", "8f", 0.1384, 0.152, 0.643], ["Sn", "8f", 0.1806, 0.4341, 0.7062]], "relaxed_in": "r²SCAN", "starting_structure": "a calculated one from the Alexandria database"}, "ground_state": {"method": "r²SCAN", "program": "dft", "energy_above_hull_meV_per_atom": 165, "magnetic_order": "none"}, "notes_on_the_results": {"notes": ["At Sn1, a coarser mesh of k-points changes the quadrupole splitting by 0.03 mm/s.", "By Löwdin's projections, Sn1's valence shell holds 1.67 s and 2.59 p electrons, of which the p orbital along the axis of Vzz holds 0.91 electrons, and the two across it 0.84 each on average; Sn2's valence shell holds 1.67 s and 2.50 p electrons, of which the p orbital along the axis of Vzz holds 0.94 electrons, and the two across it 0.78 each on average. These counts move charge from anions to cations, so they compare only between sites with like neighbours, and to about 0.03 electron. In our tests an imbalance of under 0.2 electron followed the gradient poorly. In a few test crystals an s electron was worth about +3.6 mm/s of shift, and a p electron −0.4.", "The remaining notes are on the crystal's structure and ground state.", "The crystal's relaxation moved far from the starting structure."]}, "run_times": {"this_property": ["r²SCAN single point with electric field gradients, 2 runs (12 atoms): 22 s (320 k-points) and 41 s (648 k-points) on 16 vCPUs (Intel Xeon).", "r²SCAN single point (12 atoms, 320 k-points): 38 s on 16 vCPUs (Intel Xeon).", "Together these used 27 vCPU-minutes."]}}